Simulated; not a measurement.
{"series": "Gases in amorphous Nb₂O₅", "what_changes": "the gas", "about": "These values are gathered from the members' own records, and the series may have further members that aren't given here. A pair of members is compared in the methods that have both. The methods disagree on it if two put it in opposite orders, each by more than any stated margin, and it's otherwise too close to tell if one is within that margin. Signs are counted likewise. A percentage is null where the mean size is within the margin. Agreement between methods doesn't show that they're right.", "quantities": [{"quantity": "the energy of solution at the lowest site, above the free gas, in eV", "methods_and_checks": ["Plane-wave PAW DFT in VASP 6.6.1, at Γ, as medians over up to five periodic amorphous cells of about 100 to 150 atoms, each with one whole, neutral molecule or atom of the gas. The cells were quenched by a learned potential, or built by bond switching with an assumed chemistry, and then relaxed by DFT. A learned potential proposed the sites and paths, with N₂ standing in for O₂ and NO, and r²SCAN+rVV10 converged those that decide. The other methods are single points at its structures, and r²SCAN alone lacks long-range dispersion. There is no zero-point or thermal term. Only the whole gas is followed. One that reacts with a film may be held more tightly, or pass through in another form, which these values leave out. r²SCAN+rVV10's medians, with zero-point energy, were compared with measurements by marks that were set beforehand. For He, Ne, H₂, O₂, Ar and N₂ in plain, melt-quenched amorphous SiO₂ they're 0.07 eV from silica glass's heats of solution on average, and five bind too strongly. That passes the mark of 0.1 eV, but is 64% of their mean size, so it shows little more than that they're small. SiO₂ of ordinary density that was built by bond switching does the same. No other member was checked."], "members": [{"member": "He", "note": "In 5 of 5 cells, r²SCAN+rVV10 gives -0.04, 0.00, -0.03, -0.04 and -0.05.", "r²SCAN+rVV10": -0.04, "rev-vdW-DF2": -0.03, "PBE0-D3(BJ)": -0.04, "r²SCAN": 0.02}, {"member": "Ne", "note": "In 5 of 5 cells, r²SCAN+rVV10 gives -0.17, -0.10, -0.15, -0.16 and -0.15.", "r²SCAN+rVV10": -0.15, "rev-vdW-DF2": -0.04, "PBE0-D3(BJ)": -0.03, "r²SCAN": -0.03}, {"member": "Ar", "note": "In 5 of 5 cells, r²SCAN+rVV10 gives 0.05, 0.22, 0.07, -0.18 and -0.29.", "r²SCAN+rVV10": 0.05, "rev-vdW-DF2": 0.18, "PBE0-D3(BJ)": 0.13, "r²SCAN": 0.35}, {"member": "Kr", "note": "In 5 of 5 cells, r²SCAN+rVV10 gives 0.30, 0.50, 0.30, -0.11 and -0.31.", "r²SCAN+rVV10": 0.3, "rev-vdW-DF2": 0.4, "PBE0-D3(BJ)": 0.32, "r²SCAN": 0.67}, {"member": "H₂", "note": "In 5 of 5 cells, r²SCAN+rVV10 gives -0.14, -0.07, -0.17, -0.16 and -0.20.", "r²SCAN+rVV10": -0.16, "rev-vdW-DF2": -0.1, "PBE0-D3(BJ)": -0.2, "r²SCAN": -0.05}, {"member": "H₂O", "note": "In 5 of 5 cells, r²SCAN+rVV10 gives -0.93, -1.14, -1.32, -1.47 and -1.51. Doubts: the gas sometimes reacted with the film in DFT; the film settled round the gas.", "r²SCAN+rVV10": -1.32, "rev-vdW-DF2": -1.1, "PBE0-D3(BJ)": -1.25, "r²SCAN": -1.08}, {"member": "N₂", "note": "In 5 of 5 cells, r²SCAN+rVV10 gives 0.05, 0.05, -0.04, -0.24 and -0.42. Doubts: the film settled round the gas.", "r²SCAN+rVV10": -0.04, "rev-vdW-DF2": 0.1, "PBE0-D3(BJ)": 0.02, "r²SCAN": 0.27}, {"member": "O₂", "note": "In 5 of 5 cells, r²SCAN+rVV10 gives -0.13, -0.12, -0.16, -0.31 and -0.40. Doubts: the film settled round the gas.", "r²SCAN+rVV10": -0.16, "rev-vdW-DF2": -0.01, "PBE0-D3(BJ)": 0.02, "r²SCAN": 0.13}], "agreement": {"margin": 0.05, "all methods but r²SCAN": {"on_each_member's_sign": {"agree": 3, "disagree": 0, "too_close_to_tell": 5}, "on_each_pair's_order": {"agree": 20, "disagree": 1, "too_close_to_tell": 7}}, "all methods": {"on_each_member's_sign": {"agree": 2, "disagree": 1, "too_close_to_tell": 5}, "on_each_pair's_order": {"agree": 20, "disagree": 1, "too_close_to_tell": 7}}, "rev-vdW-DF2 against r²SCAN+rVV10": {"on_each_member's_sign": {"agree": 3, "disagree": 0, "too_close_to_tell": 5}, "on_each_pair's_order": {"agree": 22, "disagree": 0, "too_close_to_tell": 6}, "mean_difference": 0.115, "mean_absolute_difference_as_percent_of_the_mean_size": 41.4, "mean_absolute_difference_in_changes_between_members_as_percent_of_their_mean_size": 16.0}, "PBE0-D3(BJ) against r²SCAN+rVV10": {"on_each_member's_sign": {"agree": 3, "disagree": 0, "too_close_to_tell": 5}, "on_each_pair's_order": {"agree": 20, "disagree": 1, "too_close_to_tell": 7}, "mean_difference": 0.0613, "mean_absolute_difference_as_percent_of_the_mean_size": 25.7, "mean_absolute_difference_in_changes_between_members_as_percent_of_their_mean_size": 18.1}, "r²SCAN against r²SCAN+rVV10": {"on_each_member's_sign": {"agree": 2, "disagree": 1, "too_close_to_tell": 5}, "on_each_pair's_order": {"agree": 22, "disagree": 1, "too_close_to_tell": 5}, "mean_difference": 0.225, "mean_absolute_difference_as_percent_of_the_mean_size": 81.1, "mean_absolute_difference_in_changes_between_members_as_percent_of_their_mean_size": 29.2}}}, {"quantity": "the barrier to permeation, which is the highest energy on the lowest endless path minus the free gas's, in eV", "methods_and_checks": ["Plane-wave PAW DFT in VASP 6.6.1, at Γ, as medians over up to five periodic amorphous cells of about 100 to 150 atoms, each with one whole, neutral molecule or atom of the gas. The cells were quenched by a learned potential, or built by bond switching with an assumed chemistry, and then relaxed by DFT. A learned potential proposed the sites and paths, with N₂ standing in for O₂ and NO, and r²SCAN+rVV10 converged those that decide. The other methods are single points at its structures, and r²SCAN alone lacks long-range dispersion. There is no zero-point or thermal term. Only the whole gas is followed. One that reacts with a film may be held more tightly, or pass through in another form, which these values leave out. r²SCAN+rVV10's medians, with zero-point energy, were compared with measurements by marks that were set beforehand. Plain, melt-quenched amorphous SiO₂ passes, against silica glass. For He, Ne, H₂, O₂, Ar and N₂ the barriers to diffusion are off by 0.11 eV (14%) on average, and the permeabilities, at 200 to 1,000 °C, by a factor of 5. With Kr too, the permeabilities' activation energies are off by 0.16 eV (19%). Ar's barriers are too high, and O₂'s and N₂'s too low. SiO₂ of ordinary density that was built by bond switching is too open: its permeabilities are about 30 times too high, and their activation energies just miss their mark of 25%. A looser set of four barriers to diffusion, whose real films may differ from these cells, is off by 44%, and misses its mark of 35%. He's in amorphous ZrSiO₄ is within 1%, and water's is too low by under 10% in SiO₂ and by about a quarter in porous SiCOH, but H₂'s in hydrogenated carbon is six times too high. Against membranes that probably have pores or defects, with no mark, the activation energies of He and H₂ in SiC:H are six to eight times too high, and in the most methylated SiCOH, He's is about 20% too high and CO₂'s a third of the measured one. So a deposited film may pass a gas far more easily than these cells do. No other member was checked."], "members": [{"member": "He", "note": "In 5 of 5 cells, r²SCAN+rVV10 gives 0.72, 0.57, 0.33, 0.53 and 0.16.", "r²SCAN+rVV10": 0.53, "rev-vdW-DF2": 0.59, "PBE0-D3(BJ)": 0.53, "r²SCAN": 0.58}, {"member": "Ne", "note": "In 5 of 5 cells, r²SCAN+rVV10 gives 1.21, 1.02, 0.63, 0.80 and 0.18.", "r²SCAN+rVV10": 0.8, "rev-vdW-DF2": 0.95, "PBE0-D3(BJ)": 1.06, "r²SCAN": 0.95}, {"member": "Ar", "note": "In 5 of 5 cells, r²SCAN+rVV10 gives 2.82, 2.38, 1.81, 2.29 and 0.87.", "r²SCAN+rVV10": 2.29, "rev-vdW-DF2": 2.3, "PBE0-D3(BJ)": 2.32, "r²SCAN": 2.58}, {"member": "Kr", "note": "In 5 of 5 cells, r²SCAN+rVV10 gives 3.76, 2.95, 2.44, 2.76 and 1.33. Doubts: a cell's value may be too low; a lower path may have been missed.", "r²SCAN+rVV10": 2.76, "rev-vdW-DF2": 2.64, "PBE0-D3(BJ)": 3.08, "r²SCAN": 3.14}, {"member": "H₂", "note": "In 5 of 5 cells, r²SCAN+rVV10 gives 0.99, 0.80, 0.51, 0.70 and 0.18.", "r²SCAN+rVV10": 0.7, "rev-vdW-DF2": 0.77, "PBE0-D3(BJ)": 0.69, "r²SCAN": 0.81}, {"member": "H₂O", "note": "In 5 of 5 cells, r²SCAN+rVV10 gives 0.39, 0.56, 0.08, 0.06 and -0.41. Doubts: the gas sometimes reacted with the film in DFT; a cell's value may be too low; a lower path may have been missed; a cell's value is only a lower bound; the film settled round the gas; a relaxation failed.", "r²SCAN+rVV10": 0.08, "rev-vdW-DF2": 0.22, "PBE0-D3(BJ)": 0.23, "r²SCAN": 0.33}, {"member": "N₂", "note": "In 5 of 5 cells, r²SCAN+rVV10 gives 2.60, 2.14, 1.80, 1.96 and 0.73. Doubts: a lower path may have been missed; the film settled round the gas.", "r²SCAN+rVV10": 1.96, "rev-vdW-DF2": 2.03, "PBE0-D3(BJ)": 2.02, "r²SCAN": 2.28}, {"member": "O₂", "note": "In 5 of 5 cells, r²SCAN+rVV10 gives 2.02, 1.82, 1.29, 1.43 and 0.38. Doubts: a relaxation failed; a lower path may have been missed; the film settled round the gas.", "r²SCAN+rVV10": 1.43, "rev-vdW-DF2": 1.55, "PBE0-D3(BJ)": 1.66, "r²SCAN": 1.74}], "agreement": {"margin": 0.05, "all methods but r²SCAN": {"on_each_member's_sign": {"agree": 8, "disagree": 0}, "on_each_pair's_order": {"agree": 28, "disagree": 0}}, "all methods": {"on_each_member's_sign": {"agree": 8, "disagree": 0}, "on_each_pair's_order": {"agree": 28, "disagree": 0}}, "rev-vdW-DF2 against r²SCAN+rVV10": {"on_each_member's_sign": {"agree": 8, "disagree": 0}, "on_each_pair's_order": {"agree": 28, "disagree": 0}, "mean_difference": 0.0625, "mean_absolute_difference_as_percent_of_the_mean_size": 7.0, "mean_absolute_difference_in_changes_between_members_as_percent_of_their_mean_size": 8.5}, "PBE0-D3(BJ) against r²SCAN+rVV10": {"on_each_member's_sign": {"agree": 8, "disagree": 0}, "on_each_pair's_order": {"agree": 28, "disagree": 0}, "mean_difference": 0.13, "mean_absolute_difference_as_percent_of_the_mean_size": 10.0, "mean_absolute_difference_in_changes_between_members_as_percent_of_their_mean_size": 13.5}, "r²SCAN against r²SCAN+rVV10": {"on_each_member's_sign": {"agree": 8, "disagree": 0}, "on_each_pair's_order": {"agree": 28, "disagree": 0}, "mean_difference": 0.233, "mean_absolute_difference_as_percent_of_the_mean_size": 17.6, "mean_absolute_difference_in_changes_between_members_as_percent_of_their_mean_size": 12.1}}}, {"quantity": "the barrier to diffusion, which is the highest energy on the lowest endless path minus the lowest site's, in eV", "methods_and_checks": ["Plane-wave PAW DFT in VASP 6.6.1, at Γ, as medians over up to five periodic amorphous cells of about 100 to 150 atoms, each with one whole, neutral molecule or atom of the gas. The cells were quenched by a learned potential, or built by bond switching with an assumed chemistry, and then relaxed by DFT. A learned potential proposed the sites and paths, with N₂ standing in for O₂ and NO, and r²SCAN+rVV10 converged those that decide. The other methods are single points at its structures, and r²SCAN alone lacks long-range dispersion. There is no zero-point or thermal term. Only the whole gas is followed. One that reacts with a film may be held more tightly, or pass through in another form, which these values leave out. r²SCAN+rVV10's medians, with zero-point energy, were compared with measurements by marks that were set beforehand. Plain, melt-quenched amorphous SiO₂ passes, against silica glass. For He, Ne, H₂, O₂, Ar and N₂ the barriers to diffusion are off by 0.11 eV (14%) on average, and the permeabilities, at 200 to 1,000 °C, by a factor of 5. With Kr too, the permeabilities' activation energies are off by 0.16 eV (19%). Ar's barriers are too high, and O₂'s and N₂'s too low. SiO₂ of ordinary density that was built by bond switching is too open: its permeabilities are about 30 times too high, and their activation energies just miss their mark of 25%. A looser set of four barriers to diffusion, whose real films may differ from these cells, is off by 44%, and misses its mark of 35%. He's in amorphous ZrSiO₄ is within 1%, and water's is too low by under 10% in SiO₂ and by about a quarter in porous SiCOH, but H₂'s in hydrogenated carbon is six times too high. Against membranes that probably have pores or defects, with no mark, the activation energies of He and H₂ in SiC:H are six to eight times too high, and in the most methylated SiCOH, He's is about 20% too high and CO₂'s a third of the measured one. So a deposited film may pass a gas far more easily than these cells do. No other member was checked."], "members": [{"member": "He", "note": "In 5 of 5 cells, r²SCAN+rVV10 gives 0.76, 0.57, 0.36, 0.57 and 0.22.", "r²SCAN+rVV10": 0.57, "rev-vdW-DF2": 0.61, "PBE0-D3(BJ)": 0.56, "r²SCAN": 0.58}, {"member": "Ne", "note": "In 5 of 5 cells, r²SCAN+rVV10 gives 1.38, 1.12, 0.78, 0.96 and 0.33.", "r²SCAN+rVV10": 0.96, "rev-vdW-DF2": 1.05, "PBE0-D3(BJ)": 1.13, "r²SCAN": 1.01}, {"member": "Ar", "note": "In 5 of 5 cells, r²SCAN+rVV10 gives 2.77, 2.17, 1.73, 2.47 and 1.16.", "r²SCAN+rVV10": 2.17, "rev-vdW-DF2": 2.19, "PBE0-D3(BJ)": 1.97, "r²SCAN": 2.15}, {"member": "Kr", "note": "In 5 of 5 cells, r²SCAN+rVV10 gives 3.46, 2.45, 2.14, 2.87 and 1.64. Doubts: a cell's value may be too low; a lower path may have been missed.", "r²SCAN+rVV10": 2.45, "rev-vdW-DF2": 2.39, "PBE0-D3(BJ)": 2.56, "r²SCAN": 2.47}, {"member": "H₂", "note": "In 5 of 5 cells, r²SCAN+rVV10 gives 1.14, 0.87, 0.68, 0.86 and 0.38.", "r²SCAN+rVV10": 0.86, "rev-vdW-DF2": 0.87, "PBE0-D3(BJ)": 0.83, "r²SCAN": 0.86}, {"member": "H₂O", "note": "In 5 of 5 cells, r²SCAN+rVV10 gives 1.32, 1.70, 1.40, 1.54 and 1.10. Doubts: the gas sometimes reacted with the film in DFT; a cell's value may be too low; a lower path may have been missed; a cell's value is only a lower bound; the film settled round the gas; a relaxation failed.", "r²SCAN+rVV10": 1.4, "rev-vdW-DF2": 1.33, "PBE0-D3(BJ)": 1.49, "r²SCAN": 1.41}, {"member": "N₂", "note": "In 5 of 5 cells, r²SCAN+rVV10 gives 2.55, 2.08, 1.83, 2.20 and 1.16. Doubts: a lower path may have been missed; the film settled round the gas.", "r²SCAN+rVV10": 2.08, "rev-vdW-DF2": 2.09, "PBE0-D3(BJ)": 2.14, "r²SCAN": 2.11}, {"member": "O₂", "note": "In 5 of 5 cells, r²SCAN+rVV10 gives 2.15, 1.94, 1.45, 1.75 and 0.78. Doubts: a relaxation failed; a lower path may have been missed; the film settled round the gas.", "r²SCAN+rVV10": 1.75, "rev-vdW-DF2": 1.76, "PBE0-D3(BJ)": 1.82, "r²SCAN": 1.79}], "agreement": {"margin": 0.05, "all methods but r²SCAN": {"on_each_member's_sign": {"agree": 8, "disagree": 0}, "on_each_pair's_order": {"agree": 27, "disagree": 1}}, "all methods": {"on_each_member's_sign": {"agree": 8, "disagree": 0}, "on_each_pair's_order": {"agree": 27, "disagree": 1}}, "rev-vdW-DF2 against r²SCAN+rVV10": {"on_each_member's_sign": {"agree": 8, "disagree": 0}, "on_each_pair's_order": {"agree": 28, "disagree": 0}, "mean_difference": 0.00625, "mean_absolute_difference_as_percent_of_the_mean_size": 2.5, "mean_absolute_difference_in_changes_between_members_as_percent_of_their_mean_size": 7.0}, "PBE0-D3(BJ) against r²SCAN+rVV10": {"on_each_member's_sign": {"agree": 8, "disagree": 0}, "on_each_pair's_order": {"agree": 27, "disagree": 1}, "mean_difference": 0.0325, "mean_absolute_difference_as_percent_of_the_mean_size": 6.0, "mean_absolute_difference_in_changes_between_members_as_percent_of_their_mean_size": 15.4}, "r²SCAN against r²SCAN+rVV10": {"on_each_member's_sign": {"agree": 8, "disagree": 0}, "on_each_pair's_order": {"agree": 27, "disagree": 0, "too_close_to_tell": 1}, "mean_difference": 0.0175, "mean_absolute_difference_as_percent_of_the_mean_size": 1.5, "mean_absolute_difference_in_changes_between_members_as_percent_of_their_mean_size": 3.2}}}]}